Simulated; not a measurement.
{"reaction": "Sn(iBu)Cl3 → SnHCl3 + Me2C=CH2", "what": "β-Hydride elimination from iBu in trichloro(isobutyl)tin, in the gas", "ligands": {"iBu": "isobutyl"}, "about": "Each species is calculated as one uncharged molecule in vacuum, in its lowest form found, whatever its form in a real solid, liquid or vapour. Molecules are chosen to fill series, and some have never been made.", "series": ["β-Hydride elimination from iBu in M(iBu)Cl3, in the gas", "β-Hydride elimination from X in SnCl3X, in the gas", "β-Hydride elimination from iBu in Sn(iBu)Z3, in the gas"], "method": {"program": "The DFT code, in Gaussian basis sets, with all electrons and scalar relativity (X2C).", "structures": "Shapes, conformers and spins were searched with the learned potential OrbMol-v2. The lowest few of each spin were then relaxed in PBE0-D3(BJ), which also gave the harmonic vibrations. That used x2c-TZVPPall on C and H, and the energies' basis on other atoms.", "energies": "Single points on those structures, each with a search for lower electronic states, in x2c-TZVPPall (quadruple zeta from K on) with added diffuse functions, and with no counterpoise correction. Open shells are unrestricted, and so is a singlet where that lowers it. Each species has the spin that is lowest in ωB97M-V, which is the main method. ωB97M(2) is a double hybrid.", "CCSD(T)": "On restricted Hartree–Fock orbitals, in x2c-TZVPPall, plus MP2's change on going to x2c-QZVPPall with added diffuse functions. Hf to Hg instead have cc-pwCVTZ-PP and cc-pwCVQZ-PP, with core potentials. The valence is correlated, with any shells just under it, and the rest is frozen. It isn't extrapolated to a complete basis.", "thermal_terms": "An ideal gas at 1 bar, of rigid rotors with PBE0-D3(BJ)'s unscaled harmonic vibrations. The entropy of modes under about 100 cm⁻¹ is damped by Grimme's formula. Only one conformer counts, so entropies and free energies of floppy molecules are rough. All the methods share these terms, and the spin–orbit shift.", "charges_and_bond_orders": "Intrinsic charges and spin populations come from the DFT code's own form of intrinsic atomic orbitals, and bond orders are Wiberg–Mayer indices in similar orbitals.", "spin_orbit_coupling": "Its shift is that of self-consistent two-component PBE0, in a triple-zeta basis with spin–orbit core potentials on heavy atoms. A light degenerate radical has its first-order lowering instead, and a free F, Cl or Br atom has its hydride's shift plus that lowering (an atom's from the DFT code's built-in PBE atom)."}, "check_against_measurements": "This kind of step is unchecked, as the check had no such case. On 16 measured enthalpies of reductive elimination (of H2, CH4, SiH4 or a halogen, mostly from groups 13 and 14), ωB97M-V is off by a mean of 11 kJ/mol (3.7%), and passes the marks that were set beforehand.", "check_of_the_search": "Of 139 random reactions that were searched again, with 2.5 times the effort and other random starts, 0 of 263 species and 2 of 32 saddles came out over 4 kJ/mol lower. The largest fall in a barrier was 41 kJ/mol (13%). The reaction enthalpies moved by a mean of 0.1 kJ/mol (0.04%). That leaves out 1 whose repeat hadn't ended.", "products_less_reactants": {"enthalpy_at_298_K_kJ_per_mol": {"ωB97M-V": 116.9, "PBE0-D3(BJ)": 126.3, "r²SCAN-D4": 117.9, "ωB97M(2)": 120.8, "CCSD(T)": 120.2}, "agreement": "The 5 values agree on its sign. They span 9 kJ/mol, or 8% of ωB97M-V's.", "its_parts_kJ_per_mol": {"ωB97M-V electronic energy": 135.1, "spin–orbit shift": 0.0, "PBE0-D3(BJ) zero-point energy": -18.5, "heating to 298 K": 0.3}, "PBE0-D3(BJ)_entropy_at_298_K_J_per_mol_K": 161, "ωB97M-V_Gibbs_energy_at_1_bar_kJ_per_mol": {"298 K": 69, "500 K": 33, "700 K": -3}, "D3(BJ)_dispersion's_part_of_PBE0's_value_kJ_per_mol": 16.9}, "barrier": {"path": "One step, in the reactant's spin, in which a hydrogen moves from the ligand's β carbon to the centre, through a four-membered ring. No other mechanism was searched, and one may be faster.", "search": "It's the lowest found in 16 tries with the learned potential OrbMol-v2, refined in PBE0-D3(BJ). Only the potential's own saddle, which lies close by, was followed downhill to both sides.", "check_against_measurements": "This reaction counts as unchecked, as the check had too few cases like it. A check on 9 measured activation energies (of β-hydride elimination from alkyls of B, Al and Ga, and of the decay of SiH4, Si2H6 and GeH4) missed its marks, as only 5 gave a saddle in PBE0. With ωB97M-V added for such saddles, 9 of the same cases give one, and ωB97M-V is off by a mean of 10 kJ/mol (6.3%), and most on Si2H6, whose saddle lies under its products. Its changes between like molecules are 83% off, and too few are clear for a verdict.", "from_the_separate_reactants_to_the_saddle_without_tunnelling": {"enthalpy_at_298_K_kJ_per_mol": {"ωB97M-V": 261.0, "PBE0-D3(BJ)": 254.0, "r²SCAN-D4": 240.4, "ωB97M(2)": 266.5, "CCSD(T)": 269.9}, "agreement": "The 5 values agree on its sign. They span 30 kJ/mol, or 11% of ωB97M-V's.", "its_parts_kJ_per_mol": {"ωB97M-V electronic energy": 279.0, "spin–orbit shift": 0.1, "PBE0-D3(BJ) zero-point energy": -17.1, "heating to 298 K": -1.1}, "PBE0-D3(BJ)_entropy_at_298_K_J_per_mol_K": -17, "ωB97M-V_Gibbs_energy_at_1_bar_kJ_per_mol": {"298 K": 266, "500 K": 268, "700 K": 269}, "D3(BJ)_dispersion's_part_of_PBE0's_value_kJ_per_mol": -3.7}, "saddle_in_PBE0-D3(BJ)": {"imaginary_wavenumber_cm⁻¹": 798, "breaking": [{"bond": "C–H", "length_Å": 1.844, "order": 0.21}, {"bond": "Sn–C", "length_Å": 2.227, "order": 0.55}], "forming": [{"bond": "Sn–H", "length_Å": 1.843, "order": 0.52}], "moving_hydrogen's_intrinsic_charge_e": -0.19, "centre's_intrinsic_charge_e": 1.21, "atoms_Å": "Sn 0.000 0.000 0.000; C 2.387 1.727 -1.758; C 2.355 0.520 -0.895; C 3.078 -0.694 -1.350; C 2.063 0.673 0.499; H 1.604 2.436 -1.494; H 2.321 1.478 -2.815; H 3.354 2.214 -1.572; H 0.783 -0.058 -1.667; H 2.751 -1.585 -0.815; H 4.137 -0.531 -1.109; H 2.984 -0.850 -2.422; H 2.490 -0.060 1.176; H 1.993 1.686 0.882; Cl -1.163 1.889 -0.811; Cl -1.090 0.043 2.092; Cl 0.047 -2.359 -0.093"}}, "rates": {"method": "Transition-state theory for this one path, with no tunnelling or recrossing. It's capped where the step or its reverse would outrun the collisions of hard spheres 5 Å across. It's the forward rate alone, in the high-pressure limit, so a small molecule at a reactor's pressure can be far slower, and a surface far faster. The rates aren't checked against measurements, and an error of 10 kJ/mol changes one 8-fold at 300 °C. The methods share their entropies, whose error can be tenfold too, and isn't in the spread.", "200 °C": {"log10_of_the_rate_per_s": {"ωB97M-V": -16.6, "PBE0-D3(BJ)": -15.8, "r²SCAN-D4": -14.3, "ωB97M(2)": -17.2, "CCSD(T)": -17.5}, "spread_across_methods_in_powers_of_ten": 3.3, "in_ωB97M-V": {"set_by": "the saddle", "ΔH_kJ_per_mol": 261, "log10_of_the_prefactor_of_exp(−ΔH/RT)_per_s": 12.3}}, "300 °C": {"log10_of_the_rate_per_s": {"ωB97M-V": -11.4, "PBE0-D3(BJ)": -10.8, "r²SCAN-D4": -9.5, "ωB97M(2)": -11.9, "CCSD(T)": -12.2}, "spread_across_methods_in_powers_of_ten": 2.7, "in_ωB97M-V": {"set_by": "the saddle", "ΔH_kJ_per_mol": 261, "log10_of_the_prefactor_of_exp(−ΔH/RT)_per_s": 12.4}}, "400 °C": {"log10_of_the_rate_per_s": {"ωB97M-V": -7.7, "PBE0-D3(BJ)": -7.2, "r²SCAN-D4": -6.1, "ωB97M(2)": -8.2, "CCSD(T)": -8.4}, "spread_across_methods_in_powers_of_ten": 2.3, "in_ωB97M-V": {"set_by": "the saddle", "ΔH_kJ_per_mol": 261, "log10_of_the_prefactor_of_exp(−ΔH/RT)_per_s": 12.6}}}, "species": [{"species": "Sn(iBu)Cl3", "name": "trichloro(isobutyl)tin", "formula": "C4H9Cl3Sn", "spin": "singlet", "starts_relaxed": {"by the learned potential": 24, "by DFT, until clearly higher": 3}, "in_PBE0-D3(BJ)": {"bonds_to_the_centre": [{"ligand": "iBu", "count": 1, "distances_Å": {"Sn–C": 2.133}, "bond_order": 0.85, "relaxed_force_constant_N_per_m": 207, "ligand's_intrinsic_charge_e": -0.15}, {"ligand": "Cl", "count": 3, "distances_Å": {"Sn–Cl": 2.316}, "bond_order": 0.82, "relaxed_force_constant_N_per_m": 226, "ligand's_intrinsic_charge_e": -0.37}], "angles_degrees": {"C–Sn–Cl": [112, 114], "Cl–Sn–Cl": [106]}, "centre's_charge_e": {"intrinsic": 1.25, "Bader": 1.9}, "dipole_moment_D": 4.16, "highest_filled_level_eV": -8.63, "orbital_gap_eV": 6.7, "zero_point_energy_kJ_per_mol": 329.3, "entropy_at_298_K_J_per_mol_K": 472, "strongest_harmonic_infrared_bands_[cm⁻¹,km/mol]": [[365, 31], [379, 134], [3040, 39], [3106, 24], [3128, 51]], "atoms_Å": "Sn 0.000 0.000 0.000; C 2.310 0.541 -2.470; C 2.600 -0.611 -1.522; C 4.092 -0.921 -1.480; C 2.105 -0.321 -0.111; H 1.238 0.725 -2.583; H 2.706 0.333 -3.466; H 2.770 1.466 -2.112; H 2.079 -1.500 -1.894; H 4.308 -1.762 -0.818; H 4.656 -0.056 -1.120; H 4.463 -1.171 -2.476; H 2.306 -1.144 0.578; H 2.562 0.584 0.298; Cl -0.640 2.202 -0.324; Cl -0.867 -0.617 2.057; Cl -1.136 -1.247 -1.591"}}, {"species": "SnHCl3", "name": "trichlorohydridotin", "formula": "HCl3Sn", "spin": "singlet", "starts_relaxed": {"by the learned potential": 16, "by DFT, until clearly higher": 3}, "in_PBE0-D3(BJ)": {"bonds_to_the_centre": [{"ligand": "H", "count": 1, "distances_Å": {"Sn–H": 1.694}, "bond_order": 0.86, "relaxed_force_constant_N_per_m": 234, "ligand's_intrinsic_charge_e": -0.12}, {"ligand": "Cl", "count": 3, "distances_Å": {"Sn–Cl": 2.302}, "bond_order": 0.85, "relaxed_force_constant_N_per_m": 241, "ligand's_intrinsic_charge_e": -0.35}], "angles_degrees": {"Cl–Sn–Cl": [107], "Cl–Sn–H": [112]}, "centre's_charge_e": {"intrinsic": 1.18, "Bader": 1.91}, "dipole_moment_D": 2.01, "highest_filled_level_eV": -9.43, "orbital_gap_eV": 7.14, "zero_point_energy_kJ_per_mol": 27.5, "entropy_at_298_K_J_per_mol_K": 344, "strongest_harmonic_infrared_bands_[cm⁻¹,km/mol]": [[130, 10], [379, 12], [391, 166], [550, 106], [1995, 54]], "atoms_Å": "Sn 0.000 0.000 0.000; H 0.403 -1.642 0.093; Cl 0.072 0.768 -2.169; Cl 1.448 1.296 1.235; Cl -2.123 0.397 0.797"}}, {"species": "Me2C=CH2", "name": "isobutene", "formula": "C4H8", "smiles": "C=C(C)C", "spin": "singlet"}], "run_times": ["search over shapes, conformers and spins, with the learned potential OrbMol-v2, 3 runs (5 to 17 atoms): 15 to 83 s each on 4 vCPUs (AMD EPYC, Intel Xeon).", "PBE0-D3(BJ) relaxations and vibrations, in the DFT code (17 atoms): 476 s on 8 vCPUs (AMD EPYC).", "single points in four functionals, with PBE0's charges and bond orders, in the DFT code, 2 runs (17 atoms): 160 to 191 s each on 8 vCPUs (AMD EPYC).", "PBE0-D3(BJ) relaxations and vibrations, in the DFT code, 2 runs (5 to 12 atoms): 16 to 169 s each on 4 vCPUs (AMD EPYC).", "single points in four functionals, with PBE0's charges and bond orders, in the DFT code, 2 runs (5 to 12 atoms): 53 to 54 s each on 4 vCPUs (AMD EPYC).", "PBE0 single points without and with spin–orbit coupling, in the DFT code, 2 runs (17 atoms): 13 to 18 s each on 8 vCPUs (AMD EPYC).", "CCSD(T) in a triple-zeta basis, and MP2 in a quadruple-zeta one, in the DFT code, 2 runs (17 atoms): 251 to 256 s each on 32 vCPUs (AMD EPYC, Intel Xeon).", "PBE0 single points without and with spin–orbit coupling, in the DFT code, 2 runs (5 to 12 atoms): 4 to 8 s each on 4 vCPUs (AMD EPYC).", "CCSD(T) in a triple-zeta basis, and MP2 in a quadruple-zeta one, in the DFT code, 2 runs (5 to 12 atoms): 16 to 21 s each on 8 vCPUs (AMD EPYC).", "search for the saddle point, with the learned potential OrbMol-v2 (17 atoms): 494 s on 4 vCPUs (AMD EPYC).", "PBE0-D3(BJ) saddle search and vibrations, in the DFT code (17 atoms): 159 s on 8 vCPUs (AMD EPYC)."]}